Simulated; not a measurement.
{"formula": "Ca4Bi2Te", "space_group": "I-42d", "property": "Bader charges", "method": {"name": "r²SCAN+rVV10, with Bader's analysis of the density", "program": "our DFT code", "known_error": "In our tests on over 100 crystals, our DFT code's and VASP's mean charges of an element differed by 0.01 e in the median, and by about 0.3 e at most, in perchlorates, where our DFT code's match a calculation with all the electrons."}, "notes": ["A Bader charge is not an oxidation state: in a salt it's usually smaller, and in an alloy it also counts how the atoms share the space.", "Our own script averages the atoms' charges, and gives any maximum of the density on a bond between two like atoms of a non-metal or metalloid to those atoms.", "The values leave out spin–orbit coupling.", "The remaining notes are on the crystal's structure and ground state.", "Without spin–orbit coupling, the gap in r²SCAN+rVV10 of a compound of Pb, Bi or Po can be far wider than the real one, as it is in PbTe and Bi₂Te₃.", "With spin–orbit coupling a gap in r²SCAN+rVV10 is usually too narrow, so it needn't be nearer the real one than the gap without."], "values": {"mean_charges_e": {"Ca": 1.39, "Bi": -1.99, "Te": -1.57}, "mean_basin_volumes_Å3": {"Ca": 15.7, "Bi": 52.9, "Te": 49.3}}, "structure": {"cell": {"a": 9.551, "c": 9.551}, "sites": [["Ca", "16e", 0.0746, 0.1758, 0.3061], ["Bi", "8d", 0.369, 0.25, 0.125], ["Te", "4a", 0, 0, 0]], "relaxed_in": "r²SCAN+rVV10", "starting_structure": "a guess, made by putting other elements into another crystal's structure, and relaxing or resizing it with learned potentials"}, "ground_state": {"method": "r²SCAN+rVV10", "program": "our DFT code", "energy_above_hull_meV_per_atom": 0, "magnetic_order": "none"}, "run_times": {"this_property": ["Our DFT code, r²SCAN+rVV10 single point with Bader charges (14 atoms, 5×5×5 k-mesh): 55 s on 4 vCPUs (AMD EPYC)."]}}